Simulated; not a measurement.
{"material": "amorphous SiO₂/largely crystalline HfO₂ with an oxide layer of 75% Li and 25% Sr", "family": "dipole layers between amorphous silica and largely crystalline hafnia", "design": {"dopant": "Sr", "codopant": "Li", "share": 75}, "added_cations_1e14_per_cm2": {"Li": 5.44, "Sr": 1.81}, "method": "Learned potentials made this structure. NEP89 quenched the two films, and PET-MAD relaxed them, and then, with every mass set to 25 u, melted the middle of the stack at 5000 K, held it at 3200 K for 4.5 ps, cooled it to 1400 K in 9 ps and then to 100 K, and relaxed it. r²SCAN at 500 eV (PAW, Γ point, dipole correction) then relaxed it for up to 12 steps, towards 0.12 eV/Å. Atoms tagged 0 stayed where the potentials put them, and those tagged 2 moved as one body. The undoped stacks' and crystalline oxides' values were calculated beforehand in the DFT code, with the same PAW files. A threshold shift is the vacuum step of a blank, which is the same stack with a layer of HfO₂, less this stack's.", "check_against_measurements": "This method missed its check: for six elements, differences between mean shifts were 0.32 V off, where 0.25 was allowed and predicting no change gives 0.44. That supports a large change's direction, and not its size. The other quantities are unchecked. No measured shift was compared for Li. Measured with Sr alone, in other stacks: the most negative of five caps of unknown dose (Kirsch et al., Applied Physics Letters, 2008), whose shifts were 0.25 to 0.6 V in size (Sivasubramani et al., VLSI Symposium 2007).", "limits": "There is no silicon channel, gate metal or fixed charge, and the layer was put at the interface by hand. The potentials have no explicit long-range electrostatics. PET-MAD's energies favour large dipoles more than r²SCAN's do, so it probably exaggerates differences between layers. The slab's free faces can set its gap. The melt's height is fixed by an assumed volume for each oxide, which the added thickness mostly repeats.", "note": "This is one small glass. Its step scatters from glass to glass by 0.6 to 1.2 V, depending on the layer, so only the mean of many is a prediction. A state's shares are as the DFT code divides it among the atoms, and another division would give other shares.", "zero_of_the_shifts": "The blank only adds HfO₂ to HfO₂, which should shift nothing, yet its vacuum step lies 0.26 ± 0.05 V from that of the stack with no layer, for an unknown cause. So the zero of these shifts is unsure by about that much, and those from the blank were mostly more negative than the measured ones.", "threshold_shift_of_all_cells_V": {"mean": -1.035, "standard_error": 0.076, "cells": 128, "mean_from_the_stack_with_no_layer": -0.77}, "r2SCAN": {"vacuum_step_hafnia_less_silica_eV": -0.148, "slab_gap_eV": 3.963, "highest_filled_state_shares": {"Si": 0.0, "O": 0.94, "Hf": 0.06, "Li": 0.0, "Sr": 0.0}, "lowest_empty_state_shares": {"Si": 0.18, "O": 0.67, "Hf": 0.07, "Li": 0.05, "Sr": 0.03}, "threshold_shift_V": -2.254, "largest_force_left_eV_per_angstrom": 0.099, "dopants": {"Li": {"effective_coordination_number": 3.41, "oxygen_bond_angstrom": 1.991, "share_of_its_oxygens_on_Si": 0.76, "share_of_its_oxygens_on_Hf": 0.62}, "Sr": {"effective_coordination_number": 4.62, "oxygen_bond_angstrom": 2.476, "share_of_its_oxygens_on_Si": 0.55, "share_of_its_oxygens_on_Hf": 0.82}}, "Si_O_Si_bridges": 39, "oxygens_on_one_Si": 18, "O_O_bonds": 0}, "structure_from_the_learned_potentials": {"cell_angstrom": [10.5, 10.5, 28.0], "elements": "Si O O O O O Si Si Si O O Si O O O O Si O Si O O Si Si O O O Si O O Si O O Si Si O Si O Si O O Si Si Si O O O O O Si O O O O O O O O O Si O O O Si O Si O Si O O O Si O Hf Hf Hf O O O O O O O O O O O O Hf Hf Hf O O Hf Hf Hf O Hf Hf O Hf Hf O O O O O Hf O O O Hf Hf O Hf O O O Hf O Hf O O O O O O O O Hf O O O O O O Hf Hf Hf O Hf O O O O Li Sr Li Li Sr O O O Li Li O O Li", "tags": "1110001011101001010110000001010001111000110010010101001010110110100101012222112221122111111211222121212111221111211122122111122222122121222111221111111111111", "positions_angstrom": [[7.517, 5.415, 10.961], [8.75, 5.264, 9.9], [4.282, 10.493, 9.893], [1.648, 9.165, 5.63], [3.771, 7.743, 5.252], [7.476, 1.032, 5.893], [8.417, 1.39, 13.471], [8.667, 5.42, 8.306], [4.934, 4.757, 15.442], [8.494, 10.436, 14.232], [4.152, 3.013, 11.084], [5.131, 8.196, 6.039], [1.002, 10.471, 12.663], [7.151, 5.95, 8.187], [3.136, 3.356, 7.196], [6.637, 6.824, 10.825], [9.757, 3.975, 6.284], [8.361, 8.304, 11.966], [4.71, 3.02, 7.168], [1.914, 9.798, 18.122], [2.117, 4.052, 9.535], [0.182, 9.459, 6.246], [2.316, 7.725, 5.949], [6.136, 0.165, 7.916], [9.752, 8.157, 5.909], [8.655, 4.036, 7.473], [6.038, 0.501, 6.356], [10.084, 7.491, 13.593], [9.465, 2.635, 5.479], [2.541, 3.419, 11.001], [4.958, 1.707, 6.23], [1.26, 6.576, 5.529], [10.224, 6.617, 6.094], [2.95, 0.498, 17.815], [9.481, 1.566, 12.244], [5.549, 2.831, 10.245], [4.769, 3.58, 16.57], [5.891, 5.716, 7.198], [1.317, 1.88, 8.497], [0.708, 3.971, 7.001], [5.793, 0.117, 9.513], [2.185, 4.328, 13.845], [0.189, 0.71, 8.656], [9.818, 6.382, 7.665], [6.193, 4.235, 14.54], [0.458, 9.828, 7.822], [9.933, 0.17, 5.53], [6.395, 1.45, 10.346], [9.016, 1.282, 6.247], [2.309, 4.455, 12.211], [6.062, 6.858, 6.024], [1.549, 2.168, 11.316], [9.345, 1.273, 7.867], [4.539, 5.926, 8.089], [3.777, 7.576, 9.91], [2.402, 7.455, 7.559], [8.37, 5.593, 12.329], [9.585, 5.311, 5.356], [0.411, 1.068, 11.637], [3.657, 4.691, 14.465], [4.741, 8.423, 7.61], [0.239, 0.817, 15.45], [8.659, 7.049, 13.03], [5.104, 2.772, 8.712], [6.84, 8.43, 11.368], [5.697, 9.625, 5.533], [1.774, 3.389, 8.066], [6.514, 4.088, 10.87], [5.662, 4.224, 6.598], [1.211, 5.458, 14.426], [3.788, 7.325, 8.366], [6.739, 9.27, 9.968], [4.391, 4.405, 22.308], [7.891, 9.658, 22.326], [6.14, 1.741, 21.211], [7.891, 0.626, 20.934], [0.967, 6.568, 17.088], [0.033, 0.352, 10.212], [6.142, 8.364, 22.695], [4.392, 3.152, 20.723], [7.894, 8.407, 20.741], [5.881, 1.207, 15.624], [6.464, 7.069, 19.147], [6.138, 5.553, 22.74], [6.137, 0.307, 22.747], [2.654, 4.302, 18.3], [9.55, 9.779, 18.387], [0.88, 7.313, 15.169], [7.912, 8.472, 18.633], [2.016, 0.341, 14.589], [10.28, 8.598, 16.306], [4.391, 0.625, 20.926], [6.628, 7.572, 15.743], [1.041, 5.301, 18.714], [4.39, 9.66, 22.323], [0.89, 0.626, 20.927], [0.89, 4.407, 22.313], [7.145, 2.835, 15.724], [4.393, 8.405, 20.739], [5.602, 10.5, 13.979], [7.889, 4.405, 22.311], [2.206, 7.04, 19.15], [2.641, 0.31, 22.744], [5.954, 1.938, 18.875], [8.738, 2.612, 14.518], [6.841, 1.572, 13.111], [2.642, 6.995, 21.22], [9.637, 3.113, 22.686], [8.07, 1.39, 17.084], [4.336, 10.179, 17.653], [4.492, 3.469, 18.659], [0.604, 8.366, 18.335], [9.644, 8.366, 22.696], [7.82, 5.394, 18.567], [9.708, 4.534, 18.742], [7.67, 4.027, 17.109], [7.891, 5.881, 20.928], [9.64, 1.744, 21.215], [5.149, 6.226, 16.097], [9.642, 6.996, 21.221], [2.642, 5.554, 22.741], [6.505, 9.741, 19.088], [3.011, 1.687, 18.915], [9.593, 7.137, 19.145], [3.771, 0.407, 13.507], [2.642, 3.114, 22.678], [0.886, 3.153, 20.729], [9.642, 0.309, 22.748], [2.641, 1.742, 21.209], [7.89, 3.154, 20.726], [1.81, 2.835, 14.359], [9.64, 5.554, 22.741], [0.892, 5.878, 20.927], [5.36, 8.965, 15.166], [0.891, 8.404, 20.739], [9.26, 10.375, 16.334], [0.891, 9.66, 22.322], [6.141, 6.996, 21.219], [6.14, 3.112, 22.68], [6.18, 0.409, 17.597], [5.995, 4.618, 18.993], [2.742, 1.113, 16.322], [4.392, 5.878, 20.922], [2.641, 8.366, 22.693], [7.803, 2.648, 18.589], [3.255, 9.242, 11.5], [0.057, 2.663, 15.057], [6.094, 3.363, 12.895], [4.294, 7.846, 18.306], [7.426, 9.305, 16.702], [5.791, 9.074, 12.38], [7.902, 6.847, 17.152], [2.949, 2.912, 16.021], [9.824, 9.41, 13.14], [7.522, 7.119, 14.134], [2.055, 8.839, 14.737], [6.118, 7.65, 9.106]]}, "structure_after_r2SCAN": {"cell_angstrom": [10.5, 10.5, 28.0], "elements": "Si O O O O O Si Si Si O O Si O O O O Si O Si O O Si Si O O O Si O O Si O O Si Si O Si O Si O O Si Si Si O O O O O Si O O O O O O O O O Si O O O Si O Si O Si O O O Si O Hf Hf Hf O O O O O O O O O O O O Hf Hf Hf O O Hf Hf Hf O Hf Hf O Hf Hf O O O O O Hf O O O Hf Hf O Hf O O O Hf O Hf O O O O O O O O Hf O O O O O O Hf Hf Hf O Hf O O O O Li Sr Li Li Sr O O O Li Li O O Li", "tags": "1110001011101001010110000001010001111000110010010101001010110110100101012222112221122111111211222121212111221111211122122111122222122121222111221111111111111", "positions_angstrom": [[7.539, 5.369, 10.975], [8.756, 5.229, 9.892], [4.33, 10.44, 9.923], [1.648, 9.165, 5.63], [3.771, 7.743, 5.252], [7.476, 1.032, 5.893], [8.48, 1.249, 13.537], [8.667, 5.42, 8.306], [4.99, 4.607, 15.505], [8.529, 10.289, 14.286], [4.147, 2.964, 11.067], [5.131, 8.196, 6.039], [1.11, 10.367, 12.639], [7.151, 5.95, 8.187], [3.136, 3.356, 7.196], [6.68, 6.788, 10.85], [9.757, 3.975, 6.284], [8.441, 8.215, 11.99], [4.71, 3.02, 7.168], [1.995, 9.606, 18.192], [2.11, 4.031, 9.55], [0.182, 9.459, 6.246], [2.316, 7.725, 5.949], [6.136, 0.165, 7.916], [9.752, 8.157, 5.909], [8.655, 4.036, 7.473], [6.038, 0.501, 6.356], [10.115, 7.356, 13.672], [9.465, 2.635, 5.479], [2.541, 3.375, 11.016], [4.958, 1.707, 6.23], [1.26, 6.576, 5.529], [10.224, 6.617, 6.094], [2.999, 0.332, 17.874], [9.552, 1.428, 12.315], [5.551, 2.802, 10.247], [4.799, 3.452, 16.647], [5.891, 5.716, 7.198], [1.317, 1.88, 8.497], [0.708, 3.971, 7.001], [5.834, 0.083, 9.529], [2.252, 4.206, 13.892], [0.189, 0.71, 8.656], [9.818, 6.382, 7.665], [6.274, 4.093, 14.629], [0.458, 9.828, 7.822], [9.933, 0.17, 5.53], [6.42, 1.435, 10.33], [9.016, 1.282, 6.247], [2.326, 4.388, 12.251], [6.062, 6.858, 6.024], [1.559, 2.119, 11.321], [9.345, 1.273, 7.867], [4.539, 5.926, 8.089], [3.848, 7.567, 9.909], [2.402, 7.455, 7.559], [8.41, 5.51, 12.333], [9.585, 5.311, 5.356], [0.468, 0.976, 11.655], [3.741, 4.549, 14.481], [4.741, 8.423, 7.61], [0.272, 0.643, 15.45], [8.697, 6.954, 13.068], [5.104, 2.772, 8.712], [6.926, 8.388, 11.39], [5.697, 9.625, 5.533], [1.774, 3.389, 8.066], [6.523, 4.056, 10.874], [5.662, 4.224, 6.598], [1.284, 5.328, 14.503], [3.788, 7.325, 8.366], [6.794, 9.241, 9.987], [4.451, 4.187, 22.397], [7.952, 9.439, 22.415], [6.201, 1.522, 21.3], [7.951, 0.407, 21.023], [1.055, 6.414, 17.162], [0.043, 0.332, 10.205], [6.203, 8.145, 22.785], [4.452, 2.934, 20.812], [7.955, 8.188, 20.83], [5.962, 1.082, 15.692], [6.534, 6.871, 19.233], [6.199, 5.334, 22.83], [6.198, 0.088, 22.836], [2.708, 4.115, 18.402], [9.617, 9.604, 18.471], [0.928, 7.173, 15.257], [7.976, 8.294, 18.723], [2.08, 0.214, 14.637], [10.325, 8.429, 16.394], [4.451, 0.406, 21.015], [6.696, 7.419, 15.799], [1.102, 5.122, 18.798], [4.451, 9.441, 22.412], [0.951, 0.408, 21.016], [0.951, 4.188, 22.403], [7.234, 2.693, 15.813], [4.454, 8.186, 20.829], [5.689, 10.386, 14.059], [7.95, 4.186, 22.401], [2.274, 6.854, 19.237], [2.701, 0.091, 22.833], [6.008, 1.743, 18.935], [8.805, 2.476, 14.578], [6.916, 1.448, 13.134], [2.703, 6.777, 21.31], [9.698, 2.895, 22.776], [8.146, 1.232, 17.166], [4.395, 10.045, 17.667], [4.56, 3.286, 18.758], [0.678, 8.179, 18.437], [9.704, 8.147, 22.786], [7.876, 5.226, 18.659], [9.768, 4.37, 18.834], [7.737, 3.874, 17.197], [7.952, 5.662, 21.017], [9.7, 1.525, 21.304], [5.206, 6.086, 16.14], [9.703, 6.778, 21.311], [2.703, 5.335, 22.83], [6.521, 9.523, 19.13], [3.063, 1.491, 18.996], [9.652, 6.955, 19.224], [3.853, 0.284, 13.589], [2.702, 2.895, 22.768], [0.947, 2.935, 20.819], [9.702, 0.09, 22.837], [2.701, 1.524, 21.299], [7.951, 2.935, 20.815], [1.882, 2.703, 14.386], [9.701, 5.335, 22.831], [0.953, 5.66, 21.016], [5.457, 8.835, 15.214], [0.952, 8.185, 20.829], [9.325, 10.214, 16.43], [0.951, 9.442, 22.411], [6.202, 6.777, 21.309], [6.2, 2.893, 22.77], [6.251, 0.232, 17.654], [6.076, 4.408, 19.103], [2.745, 0.964, 16.391], [4.453, 5.66, 21.012], [2.701, 8.147, 22.783], [7.852, 2.484, 18.696], [3.353, 9.181, 11.585], [0.132, 2.503, 15.085], [6.262, 3.267, 12.964], [4.365, 7.738, 18.43], [7.515, 9.144, 16.763], [5.879, 9.009, 12.411], [7.938, 6.69, 17.223], [2.999, 2.772, 16.105], [9.921, 9.297, 13.21], [7.537, 7.005, 14.147], [2.077, 8.712, 14.778], [6.007, 7.618, 9.23]]}, "run_times": ["melt and quench of 2 cells with the learned potential PET-MAD, 64 runs (157 atoms): 3,216 to 5,076 s each on 4 vCPUs (AMD EPYC).", "r²SCAN relaxation, 128 runs (157 atoms): 80 to 782 s each on 16 vCPUs (AMD EPYC, Intel Xeon).", "HSE06 single point, 4 runs (157 atoms): 375 to 654 s each on 16 vCPUs (AMD EPYC)."]}